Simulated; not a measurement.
{"formula": "Na4CdU3N8", "space_group": "R-3m", "property": "point defect", "of": {"defect": "interstitial N"}, "method": {"name": "HSE06 supercell at one k-point, with the atoms held where r²SCAN left them after a search in PBEsol, and corrected for its size", "program": "VASP 6.6.1, with our DFT code for the band gap and the permittivities, and pydefect 0.10.1 for the correction"}, "notes": ["Charges from −1 to −3 were calculated, in a supercell of 64 atoms whose images lie 9.7 Å apart. There, at one mean-value k-point, away from Γ, VASP relaxed nine defect structures with PBEsol, and then, with r²SCAN, the best at each charge that the defect held. A relaxation stops, often at its first step in the second functional, once it is predicted to gain under 4 meV more in the first or 8 meV in the second, and that gain is counted. One that runs out of steps may have up to 50 meV left. The size correction (after Kumagai and Oba) uses a static permittivity of 9 to 30 by axis.", "Only its likeliest places were calculated, so a lower one may have been missed. Only the nearest neighbours are listed, so longer bonds may be left out.", "The remaining notes are on the crystal's structure and ground state.", "One of its competing phases is an azide, and r²SCAN makes azides too stable beside N₂. So an azide can seem stable though the real one would release energy by giving off N₂.", "In our tests against measurement, r²SCAN bound U₂N₃ too strongly, by 0.12 to 0.15 eV per atom, though it had UN's formation energy right.", "With spin–orbit coupling a gap in r²SCAN is usually too narrow, so it needn't be nearer the real one than the gap without."], "caution": "Some of these results are doubtful; see the notes after them.", "structure": {"cell": {"a": 6.901, "c": 16.82}, "sites": [["Na", "3a", 0, 0, 0], ["Na", "9e", 0.5, 0, 0], ["Cd", "3b", 0, 0, 0.5], ["U", "9d", 0.5, 0, 0.5], ["N", "6c", 0, 0, 0.23], ["N", "18h", 0.1482, 0.8518, 0.1037]], "relaxed_in": "r²SCAN", "starting_structure": "a calculated one from the Alexandria database"}, "values": {"host_band_gap_eV": 2.27, "stable_charges": null, "transition_levels": [{"charges": "0/-1", "above_valence_band_eV": null, "below_conduction_band_eV": null}]}, "ground_state": {"method": "r²SCAN", "program": "our DFT code", "energy_above_hull_meV_per_atom": 27, "magnetic_order": "none"}, "notes_on_the_results": {"notes": ["VASP then ran HSE06 on one of the defect's structures and on the perfect cell, with the atoms held. Those are the states that were stable in r²SCAN or might become so, and the hybrid hasn't tested any other charge. The valence-band top is the perfect cell's highest level, moved by r²SCAN's step from its k-point to the true top, and the gap of 2.3 eV is HSE06's by our DFT code. These values leave out spin–orbit coupling, which narrows the ground state's gap by 0.21 eV.", "The study in r²SCAN has these doubts. A separate search, for the crystal's doping limits, found this defect lower, with a formation energy at the valence-band top of 0.22 eV at a charge of +3, 0.26 eV at +2 and 0.36 eV at +1. So which charges are stable isn't settled, nor is any level or energy that this undercuts. The hybrid ran only on its structures, so a level beside a charge of +3, +2, +1, 0 and −1 isn't settled here either.", "As the Fermi level rises through the gap, the defect's charge seems to go from 0 to −1. (0/−1) isn't settled: at a charge of 0, the search for a trapped hole found only one that has at most a quarter of its orbital on any one atom, and whose depth this method can't give. Such a carrier can still be a small polaron that one atom shares with its neighbours. By r²SCAN or r²SCAN+rVV10, with the self-interaction taken out, most that we examined had over two thirds of their orbital on seven atoms. It isn't known whether the defect can turn positive.", "Counting from the valence-band top, the study from r²SCAN's energies, in the same gap, has (0/−1) not settled.", "At a charge of −1, it has 1 N at 1.34 Å.", "At a charge of −1, HSE06 leaves a force of 0.7 eV/Å, net of any in the perfect cell, on an atom, so that state might gain up to some tenths of an eV by relaxing.", "Much of the conduction-band bottom lies on U, whose 5f levels r²SCAN misplaces, so the defect's levels are less sure than usual.", "The remaining notes are on the crystal's structure and ground state.", "At its size, the gap in r²SCAN is typically 20 to 40% too narrow, by our tests, and can be under half the real one."], "on_the_method": {"known_error": "This sort of defect wasn't checked systematically, but donors' levels deeper than 0.1 eV were 0.3 eV from measured ones on average, and anion vacancies' 0.5 eV."}}, "run_times": {"this_property": ["Our DFT code, r²SCAN single point (16 atoms, 50 k-points): 9 s on 4 vCPUs (Intel Xeon).", "Our DFT code, HSE06 single point (16 atoms, 4×4×4 k-mesh): 36 s on 16 vCPUs (Intel Xeon).", "Our DFT code, r²SCAN single point with band energies (16 atoms, 108 k-points, bands at 4 k-points): 18 s on 4 vCPUs (Intel Xeon).", "Our DFT code, r²SCAN DFPT Γ-point phonons, permittivity and Born charges with their ground state (16 atoms, 98 k-points, 256-point k-mesh for the field's response in a reduced basis): 19 min on 16 vCPUs (Intel Xeon).", "pydefect, finite-size charge corrections, 17 runs: 2 to 5 s each on 4 vCPUs, summing to 44 s.", "Its runs, timed or not, include those on the perfect crystal, and the semilocal search for the defect's structures."]}}